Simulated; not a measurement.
{"reaction": "YCl3 + H2O → YCl2(OH) + HCl", "what": "Exchange of Cl in yttrium trichloride with H2O, in the gas", "ligands": {"OH": "hydroxo"}, "about": "Each species is calculated as one uncharged molecule in vacuum, in its lowest form found, whatever its form in a real solid, liquid or vapour. Molecules are chosen to fill series, and some have never been made.", "series": ["Exchange of Cl in MCl3 with H2O, in the gas", "Exchange of X in YX3 with H2O, in the gas"], "method": {"program": "The DFT code, in Gaussian basis sets, with all electrons and scalar relativity (X2C).", "structures": "Shapes, conformers and spins were searched with the learned potential OrbMol-v2. The lowest few of each spin were then relaxed in PBE0-D3(BJ), which also gave the harmonic vibrations. That used x2c-TZVPPall on C and H, and the energies' basis on other atoms.", "energies": "Single points on those structures, each with a search for lower electronic states, in x2c-TZVPPall (quadruple zeta from K on) with added diffuse functions, and with no counterpoise correction. Open shells are unrestricted, and so is a singlet where that lowers it. Each species has the spin that is lowest in ωB97M-V, which is the main method. ωB97M(2) is a double hybrid.", "CCSD(T)": "On restricted Hartree–Fock orbitals, in x2c-TZVPPall, plus MP2's change on going to x2c-QZVPPall with added diffuse functions. Hf to Hg instead have cc-pwCVTZ-PP and cc-pwCVQZ-PP, with core potentials. The valence is correlated, with any shells just under it, and the rest is frozen. It isn't extrapolated to a complete basis.", "thermal_terms": "An ideal gas at 1 bar, of rigid rotors with PBE0-D3(BJ)'s unscaled harmonic vibrations. The entropy of modes under about 100 cm⁻¹ is damped by Grimme's formula. Only one conformer counts, so entropies and free energies of floppy molecules are rough. All the methods share these terms, and the spin–orbit shift.", "charges_and_bond_orders": "Intrinsic charges and spin populations come from the DFT code's own form of intrinsic atomic orbitals, and bond orders are Wiberg–Mayer indices in similar orbitals.", "spin_orbit_coupling": "Its shift is that of self-consistent two-component PBE0, in a triple-zeta basis with spin–orbit core potentials on heavy atoms. A light degenerate radical has its first-order lowering instead, and a free F, Cl or Br atom has its hydride's shift plus that lowering (an atom's from the DFT code's built-in PBE atom)."}, "check_against_measurements": "This reaction counts as unchecked, as the check had too few cases like it. On 30 measured exchange enthalpies (nearly all the mean, per ligand, of replacing all of a centre's halides, methyls or hydrides with HF or water), ωB97M-V is off by a mean of 5 kJ/mol (11%), and passes the marks that were set beforehand.", "check_of_the_search": "Of 139 random reactions that were searched again, with 2.5 times the effort and other random starts, 0 of 263 species and 2 of 32 saddles came out over 4 kJ/mol lower. The largest fall in a barrier was 41 kJ/mol (13%). The reaction enthalpies moved by a mean of 0.1 kJ/mol (0.04%). That leaves out 1 whose repeat hadn't ended.", "products_less_reactants": {"enthalpy_at_298_K_kJ_per_mol": {"ωB97M-V": 34.5, "PBE0-D3(BJ)": 40.5, "r²SCAN-D4": 38.1, "ωB97M(2)": 34.6, "CCSD(T)": 35.7}, "agreement": "The 5 values agree on its sign. They span 6 kJ/mol, or 17% of ωB97M-V's.", "its_parts_kJ_per_mol": {"ωB97M-V electronic energy": 43.3, "spin–orbit shift": 0.0, "PBE0-D3(BJ) zero-point energy": -8.7, "heating to 298 K": -0.1}, "PBE0-D3(BJ)_entropy_at_298_K_J_per_mol_K": 8, "ωB97M-V_Gibbs_energy_at_1_bar_kJ_per_mol": {"298 K": 32, "500 K": 30, "700 K": 27}, "D3(BJ)_dispersion's_part_of_PBE0's_value_kJ_per_mol": 1.4}, "barrier": {"path": "One step, in the reactant's spin, in which one molecule of the co-reactant binds to the centre, and passes a hydrogen to the leaving ligand's donor atom. No other mechanism was searched, and one may be faster. Any complex of the two reactants isn't calculated here. Where a Lewis acid meets a base such as NH3 or H2O, the barrier from their complex can be higher by 100 kJ/mol or more.", "no_result": "The learned potential OrbMol-v2 found a saddle point, but neither PBE0-D3(BJ) nor ωB97M-V gave one from it that joins these reactants and products. That doesn't show that there is none."}, "species": [{"species": "YCl3", "name": "yttrium trichloride", "formula": "Cl3Y", "spin": "singlet", "starts_relaxed": {"by the learned potential": 16, "by DFT, until clearly higher": 3}, "in_PBE0-D3(BJ)": {"bonds_to_the_centre": [{"ligand": "Cl", "count": 3, "distances_Å": {"Y–Cl": 2.431}, "bond_order": 0.94, "relaxed_force_constant_N_per_m": 194, "ligand's_intrinsic_charge_e": -0.43}], "angles_degrees": {"Cl–Y–Cl": [120]}, "centre's_charge_e": {"intrinsic": 1.31, "Bader": 2.16}, "dipole_moment_D": 0.02, "highest_filled_level_eV": -9.13, "orbital_gap_eV": 6.29, "zero_point_energy_kJ_per_mol": 7.8, "entropy_at_298_K_J_per_mol_K": 340, "strongest_harmonic_infrared_bands_[cm⁻¹,km/mol]": [[384, 279]], "atoms_Å": "Y 0.000 0.000 0.000; Cl -0.500 -0.157 -2.374; Cl 1.723 1.524 0.785; Cl -1.231 -1.362 1.593"}}, {"species": "H2O", "name": "water", "formula": "H2O", "smiles": "O", "spin": "singlet"}, {"species": "YCl2(OH)", "name": "dichloro(hydroxo)yttrium", "formula": "HCl2OY", "spin": "singlet", "starts_relaxed": {"by the learned potential": 24, "by DFT, until clearly higher": 3}, "in_PBE0-D3(BJ)": {"bonds_to_the_centre": [{"ligand": "Cl", "count": 2, "distances_Å": {"Y–Cl": 2.461}, "bond_order": 0.87, "relaxed_force_constant_N_per_m": 179, "ligand's_intrinsic_charge_e": -0.48}, {"ligand": "OH", "count": 1, "distances_Å": {"Y–O": 1.974}, "bond_order": 1.03, "relaxed_force_constant_N_per_m": 353, "ligand's_intrinsic_charge_e": -0.41}], "angles_degrees": {"Cl–Y–Cl": [122], "Cl–Y–O": [119]}, "centre's_charge_e": {"intrinsic": 1.38, "Bader": 2.21}, "dipole_moment_D": 3.1, "highest_filled_level_eV": -8.71, "orbital_gap_eV": 6.38, "zero_point_energy_kJ_per_mol": 37.8, "entropy_at_298_K_J_per_mol_K": 350, "strongest_harmonic_infrared_bands_[cm⁻¹,km/mol]": [[282, 161], [372, 140], [432, 151], [660, 198], [3997, 194]], "atoms_Å": "Y 0.000 0.000 0.000; Cl 0.236 -2.441 0.206; Cl -0.386 1.093 -2.170; O 0.121 1.116 1.624; H 0.179 1.654 2.408"}}, {"species": "HCl", "name": "hydrogen chloride", "formula": "HCl", "smiles": "Cl", "spin": "singlet"}], "run_times": ["search over shapes, conformers and spins, with the learned potential OrbMol-v2, 4 runs (2 to 5 atoms): 9 to 23 s each on 4 vCPUs (AMD EPYC).", "PBE0-D3(BJ) relaxations and vibrations, in the DFT code, 4 runs (2 to 5 atoms): 4 to 257 s each on 4 vCPUs (AMD EPYC).", "single points in four functionals, with PBE0's charges and bond orders, in the DFT code, 4 runs (2 to 5 atoms): 8 to 75 s each on 4 vCPUs (AMD EPYC).", "PBE0 single points without and with spin–orbit coupling, in the DFT code, 4 runs (2 to 5 atoms): 3 to 13 s each on 4 vCPUs (AMD EPYC).", "CCSD(T) in a triple-zeta basis, and MP2 in a quadruple-zeta one, in the DFT code, 2 runs (4 to 5 atoms): 13 to 31 s each on 8 vCPUs (AMD EPYC).", "CCSD(T) in a triple-zeta basis, and MP2 in a quadruple-zeta one, in the DFT code, 2 runs (2 to 3 atoms): 3 s each on 4 vCPUs (AMD EPYC).", "search for the saddle point, with the learned potential OrbMol-v2 (7 atoms): 118 s on 4 vCPUs (AMD EPYC).", "PBE0-D3(BJ) saddle search and vibrations, in the DFT code (7 atoms): 170 s on 4 vCPUs (AMD EPYC).", "ωB97M-V saddle search, relaxations and vibrations, in the DFT code (7 atoms): 633 s on 8 vCPUs (AMD EPYC)."]}